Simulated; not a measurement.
{"material": "amorphous Ti₅₁Bi₄₀Nb₉ oxide", "nominal_atomic_percent": {"Bi": 14.06, "Nb": 3.16, "O": 64.85, "Ti": 17.93}, "how_its_cells_were_made": "The learned potential PET-MAD-S 1.6 cooled 6 melts of about 100 atoms (starting temperature 3400 to 3800 K) at 76 to 84 K/ps, with its pressure corrected to DFT's, to 45% of their starting temperature, and then to 300 K in a few ps. VASP, in r²SCAN+rVV10 without spin, then relaxed each glass's atoms and volume at 0 K. Springs kept the hot anions from pairing. So fast a quench leaves more disorder than a real glass has, and the composition may really crystallise or unmix.", "cells": 5, "density": {"method": "The volume that VASP's r²SCAN+rVV10 gave after the learned potential's quench.", "known_error": "It was 4% from the measured density (root mean square) in 45 oxide glasses and dense films.", "g_per_cm3": 6.36}, "thermal_conductivity": {"method": "Calculated by the harmonic theory of Allen and Feldman, in r²SCAN+rVV10 without spin, by our plane-wave PAW DFT code. That relaxed each cell's atoms again at its volume, to 0.003 eV/Å, and found its force constants by perturbation theory, at 500 eV and Γ. They were interpolated to 4×4×4 wavevectors, with the long-ranged forces of the Born charges. A mode's diffusivity sums its couplings to the others by the heat flux, and we gave that sum's delta function a Gaussian's standard deviation of 1 to 1.1 meV, which is four spacings of the lower half of the modes. The modes have Bose–Einstein statistics, and the structure is frozen at every temperature. Anharmonicity, the long free paths of sound waves, any electrons' heat and a film's interfaces are left out.", "known_error": "It usually reads low, and it failed its check on films. For about 55 bulk oxide glasses at room temperature, it gave a median 0.8 of the measured value, and 0.65 to 1.1 for eight in ten. About a quarter of those were measured as diffusivities, which we multiplied by our own heat capacities. For 19 oxide and nitride films the median was 0.8 too, but that range was 0.5 to 1.6, and it predicted the changes between one laboratory's films no better than assuming none. In–Zn and In–Ga–Zn oxides read 0.45 to 0.75, and no oxide of Hf or Zr could be checked. Other temperatures are nearly unchecked, and the cold values can be much lower still, as Si₃N₄'s was at 100 K.", "numerical_tests": "In tests on three to fourteen oxide cells each, other k-points, a higher cutoff or HSE06 moved the value at 300 K by under 2%. Twice the atoms moved Al₂O₃'s by 2%, and SiO₂'s by −1 ± 8%. VASP's force constants, with our own sum, agreed within 3% in two cells.", "cautions": ["Some of these results are doubtful; see the notes after them."], "at_300_k_w_per_m_k": 0.786, "its_standard_error_over_the_cells": 0.02, "by_cell_at_300_k_w_per_m_k": {"1": 0.731, "2": 0.841, "3": 0.813, "4": 0.749, "5": 0.799}, "thermal_diffusivity_at_300_k_mm2_per_s": 0.33, "by_temperature_w_per_m_k": {"100 K": 0.362, "150 K": 0.522, "200 K": 0.641, "250 K": 0.726, "300 K": 0.786, "400 K": 0.862, "500 K": 0.904, "600 K": 0.93}, "notes_on_the_results": {"cautions": ["In cell 3, some interpolated modes away from Γ are imaginary, and are left out."]}}, "minimum_thermal_conductivity": {"method": "Cahill and Pohl's formula, for comparison, with the speeds of sound from Voigt's averages of VASP's r²SCAN+rVV10 elastic constants. For those a learned potential proposed how the ions follow a strain.", "known_error": "For about 75 oxides and nitrides, the value at 300 K was a median 1.0 times the measured one, and 0.7 to 1.6 for eight in ten. Such cells' Young's moduli average about a fifth under the measured ones, so the speeds are probably a tenth low.", "longitudinal_and_transverse_speeds_km_per_s": [4.35, 2.29], "at_300_k_w_per_m_k": 0.81, "at_high_temperature_w_per_m_k": 0.88}, "thermodynamics": {"method": "Our harmonic sums over the same r²SCAN+rVV10 modes of our DFT code, at constant volume.", "known_error": "They weren't checked against measurements. They leave out anharmonicity, expansion, the glass transition and the configurational entropy.", "heat_capacity_j_per_g_k": {"100 K": 0.166, "150 K": 0.242, "200 K": 0.3, "250 K": 0.343, "300 K": 0.374, "400 K": 0.413, "500 K": 0.435, "600 K": 0.449}, "vibrational_entropy_at_300_k_j_per_k_and_mole_of_atoms": 21.9, "zero_point_energy_mev_per_atom": 64.6}, "vibrations": {"method": "Our sums over the same harmonic r²SCAN+rVV10 modes and Allen–Feldman diffusivities of our DFT code, with the cells pooled. A participation ratio is 1 where all atoms share a mode's energy equally.", "known_error": "They weren't checked against measurements. In four cells of various glasses, VASP's wavenumbers agreed within about 5 cm⁻¹ (root mean square). So small a cell describes the lowest band poorly, and overstates a localised mode's participation ratio.", "columns": ["per cent of the modes", "their mean diffusivity in mm²/s", "per cent of the conductivity at 300 K", "their mean participation ratio at Γ", "per cent of the infrared intensity at Γ, by the Born charges of every cell"], "by_wavenumber_per_cm": {"0 to 50": [3.5, 0.515, 7.0, 0.12, 0.5], "50 to 100": [10.1, 0.295, 11.5, 0.17, 2.1], "100 to 150": [8.2, 0.318, 9.9, 0.36, 4.1], "150 to 200": [8.2, 0.341, 10.3, 0.43, 4.9], "200 to 250": [8.6, 0.354, 10.8, 0.42, 5.9], "250 to 300": [8.6, 0.368, 10.8, 0.42, 8.2], "300 to 350": [8.0, 0.353, 9.1, 0.42, 10.0], "350 to 400": [7.4, 0.331, 7.4, 0.39, 9.4], "400 to 450": [6.8, 0.292, 5.6, 0.34, 9.2], "450 to 500": [6.3, 0.277, 4.5, 0.31, 9.2], "500 to 550": [5.1, 0.276, 3.4, 0.29, 10.1], "550 to 600": [4.5, 0.313, 3.1, 0.29, 7.7], "600 to 650": [3.7, 0.32, 2.3, 0.28, 6.4], "650 to 700": [3.0, 0.34, 1.8, 0.28, 5.6], "700 to 750": [2.3, 0.309, 1.1, 0.25, 1.9], "750 to 800": [2.8, 0.254, 1.0, 0.19, 2.5], "800 to 850": [1.8, 0.206, 0.5, 0.12, 1.3], "850 to 900": [0.9, 0.098, 0.1, 0.06, 0.8], "900 to 950": [0.1, 0.036, 0.0, 0.03, 0.1]}}, "dielectric_response": {"method": "Perturbation theory in r²SCAN+rVV10 by our DFT code, on a shifted 2×2×2 mesh, with the ions' part from the harmonic modes at Γ. One soft mode can dominate that part in a cell, so these are medians over every cell.", "known_error": "These weren't themselves checked against measurements. In 356 oxide cells both constants were a median 2% above those of a method in VASP, whose static constant erred by about 25% against measured oxides. That one was 1.6 to 1.8 times too high for five of nine films with much La or Zr, and only 0.4 to 0.6 of the four highest measured constants, those of Nb₂O₅, SrTa₂O₆, LaLuO₃ and a bismuth borate.", "electronic_dielectric_constant": 5.54, "static_dielectric_constant": 37.9, "mean_born_charges_e": {"Bi": 4.59, "Nb": 6.23, "O": -2.73, "Ti": 5.12}}, "notes_on_the_results": {"remarks": ["One melt gave no relaxation. The relaxation stalled."]}, "run_times": ["r²SCAN+rVV10 relaxation, perturbation theory with a field and Allen–Feldman sums in our DFT code, 5 runs (97 to 103 atoms): 624 to 743 s each on 16 vCPUs (AMD EPYC)."]}